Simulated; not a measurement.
{"material": "monolayer h-BN on TiC(100)", "family": "monolayer boron nitride on conductors", "design": {"channel": "h-BN", "contact": "TiC", "face": null}, "system": "monolayer h-BN on TiC(100)", "channel": "h-BN", "contact": "TiC", "contact_structure": "rock salt", "contact_face": "(100)", "method": "One unstrained sheet on a slab of the contact, relaxed in r²SCAN+rVV10 by our DFT code, with 0.1 eV of Gaussian smearing, from a structure that the learned potential PET-MAD had chosen and relaxed. The free sheet's HSE06 band edges, with spin–orbit shifts from r²SCAN in VASP, are placed by the electrostatic potential at the sheet's innermost atoms. The values are the cells' weighted mean.", "check_against_measurements": {"summary": "Against published spectra on nine clean conductors (graphite, and faces of Cu, Ni, Pt, Ir, Rh and Ru, such as those of Fernandez et al.), the hole barriers were all too low, by 0.49 eV on average. The change from one contact to another was 0.40 eV off (root mean square), against 0.93 for predicting no change, or 0.39 against 0.52 without Ni. Rh counts at the upper of its two bands, and Ru at an upper band that was read by eye from a figure of Brugger et al. (2008). With the value that they state, the change is 1.14 eV off, against 1.44. A tenth measured contact gave no result. The other properties, the metallic compounds and the layered conductors but graphite weren't compared. These figures are from single relaxations, with no second start close to the contact.", "properties": {"hole barrier": {"bar": "missed, with an error in a change of 1.14 eV if Ru counts at its source's own value, against a bar of 0.40 and 1.44 for predicting no change, though the least resolved change rests on the 0.40 eV that its upper band gives", "least_change_taken_as_resolved": "0.4 eV"}}}, "known_limit": "A grown sheet's large moiré, with its tightly and loosely bound regions, isn't represented. Free h-BN's calculated conduction edge lies at Γ and near the vacuum level, so it is probably a diffuse state outside the sheet, which a contact would move. It was shifted rigidly all the same. The barrier to the sheet's own band at K is about 0.5 eV higher.", "limits": "This is an ideal, clean and static contact to an undoped sheet, unlike a metal that is evaporated straight onto one. The free sheet's edges are moved rigidly, which leaves out the contact's screening of the gap and the mixing of their states. Barriers read from transistors can be far lower. Only pure Fe, Co and Ni have spin, and no charge density wave is looked for, though a contact's free top layer can relax into one. The sheet can shift one thin slab's work function by up to about 0.3 eV.", "definitions": "The electron barrier is the sheet's conduction edge less the Fermi level, and the hole barrier the Fermi level less its valence edge. The spacing is between the two facing planes of atoms. The work of separation parts the two without letting either relax.", "free_sheet": {"structure": "honeycomb", "lattice_A": [2.499, 2.499], "ionisation_energy_eV": 6.576, "electron_affinity_eV": 0.955}, "values": {"electron_barrier_eV": 3.016, "hole_barrier_eV": 2.605, "work_function_of_slab_underside_eV": 4.588, "vacuum_level_change_on_adding_sheet_eV": -0.488, "rigid_work_of_separation_J_per_m2": 0.422, "spacing_between_outer_planes_A": 3.286}, "cells": [{"contact_thickness": "5 planes", "contact_strains": [0.0019, -0.0359], "area_A2": 27.05, "weight": 0.5, "values": {"electron_barrier_eV": 3.038, "hole_barrier_eV": 2.583, "work_function_of_slab_underside_eV": 4.608, "vacuum_level_change_on_adding_sheet_eV": -0.486, "rigid_work_of_separation_J_per_m2": 0.423, "spacing_between_outer_planes_A": 3.284}, "largest_force_eV_per_A": 0.015, "structure_from_learned_potential": {"cell_A": [[0.0, 4.329, 0.0], [-6.249, -2.165, 0.0], [0.0, 0.0, 26.439]], "symbols": ["B", "N", "B", "N", "B", "N", "B", "N", "B", "N", "Ti", "Ti", "Ti", "C", "C", "C", "Ti", "Ti", "Ti", "C", "C", "C", "Ti", "Ti", "Ti", "C", "C", "C", "Ti", "Ti", "Ti", "C", "C", "C", "Ti", "Ti", "Ti", "C", "C", "C"], "positions_A": [[-5.428, 0.068, 19.395], [-5.424, 1.513, 19.396], [-2.923, 0.068, 19.393], [-2.928, 1.512, 19.395], [-4.176, 2.233, 19.373], [-4.176, 3.676, 19.358], [-0.427, 0.069, 19.439], [-0.428, 1.511, 19.438], [-1.676, 2.234, 19.438], [-1.675, 3.675, 19.439], [-2.082, 2.164, 15.676], [0.002, -0.001, 15.677], [-4.164, -0.002, 15.672], [-6.248, 0.006, 15.795], [-4.165, 2.169, 15.785], [-2.084, 0.006, 15.796], [-2.083, 0.0, 13.57], [-6.249, 0.0, 13.57], [-4.166, 2.165, 13.57], [-6.249, -2.165, 13.581], [-4.166, 0.0, 13.581], [-2.083, 2.165, 13.581], [-2.083, 2.165, 11.391], [-6.249, 2.165, 11.391], [-4.166, 0.0, 11.391], [-6.249, 0.0, 11.392], [-4.166, 2.165, 11.392], [-2.083, 0.0, 11.392], [-2.083, 0.0, 9.221], [-6.249, 0.0, 9.221], [-4.166, 2.165, 9.221], [-6.249, -2.165, 9.206], [-4.166, 0.0, 9.206], [-2.083, 2.165, 9.206], [-2.083, 2.165, 7.108], [-6.249, -2.165, 7.108], [-4.166, 0.0, 7.108], [-6.249, 0.0, 7.0], [-4.166, 2.165, 7.0], [-2.083, 0.0, 7.0]]}, "structure_after_dft": {"cell_A": [[0.0, 4.329, 0.0], [-6.249, -2.165, 0.0], [0.0, 0.0, 26.439]], "symbols": ["B", "N", "B", "N", "B", "N", "B", "N", "B", "N", "Ti", "Ti", "Ti", "C", "C", "C", "Ti", "Ti", "Ti", "C", "C", "C", "Ti", "Ti", "Ti", "C", "C", "C", "Ti", "Ti", "Ti", "C", "C", "C", "Ti", "Ti", "Ti", "C", "C", "C"], "positions_A": [[-5.4, 0.687, 19.089], [-5.399, 2.132, 19.088], [-2.89, 0.687, 19.084], [-2.89, 2.132, 19.081], [-4.145, 2.849, 19.028], [-4.145, 4.296, 18.995], [-0.398, 0.692, 19.183], [-0.394, 2.133, 19.217], [-1.642, 2.856, 19.18], [-1.647, 4.298, 19.213], [-2.086, 2.164, 15.78], [0.002, -0.001, 15.779], [-4.166, -0.001, 15.788], [-6.249, 0.001, 15.885], [-4.166, 2.166, 15.875], [-2.083, 0.001, 15.884], [-2.083, 0.0, 13.656], [-6.249, 0.0, 13.656], [-4.166, 2.165, 13.656], [-6.249, -2.165, 13.681], [-4.166, 0.0, 13.681], [-2.083, 2.165, 13.681], [-2.083, 2.165, 11.495], [-6.249, 2.165, 11.495], [-4.166, 0.0, 11.495], [-6.249, 0.0, 11.493], [-4.166, 2.165, 11.493], [-2.083, 0.0, 11.493], [-2.083, 0.0, 9.334], [-6.249, 0.0, 9.334], [-4.166, 2.165, 9.334], [-6.249, -2.165, 9.306], [-4.166, 0.0, 9.306], [-2.083, 2.165, 9.306], [-2.083, 2.165, 7.207], [-6.249, -2.165, 7.207], [-4.166, 0.0, 7.207], [-6.249, 0.0, 7.103], [-4.166, 2.165, 7.103], [-2.083, 0.0, 7.103]]}}, {"contact_thickness": "6 planes", "contact_strains": [0.0019, -0.0359], "area_A2": 27.05, "weight": 0.5, "values": {"electron_barrier_eV": 2.994, "hole_barrier_eV": 2.627, "work_function_of_slab_underside_eV": 4.567, "vacuum_level_change_on_adding_sheet_eV": -0.49, "rigid_work_of_separation_J_per_m2": 0.422, "spacing_between_outer_planes_A": 3.288}, "largest_force_eV_per_A": 0.015, "structure_from_learned_potential": {"cell_A": [[0.0, 4.329, 0.0], [-6.249, -2.165, 0.0], [0.0, 0.0, 28.639]], "symbols": ["B", "N", "B", "N", "B", "N", "B", "N", "B", "N", "Ti", "Ti", "Ti", "C", "C", "C", "Ti", "Ti", "Ti", "C", "C", "C", "Ti", "Ti", "Ti", "C", "C", "C", "Ti", "Ti", "Ti", "C", "C", "C", "Ti", "Ti", "Ti", "C", "C", "C", "Ti", "Ti", "Ti", "C", "C", "C"], "positions_A": [[-10.845, 2.23, 21.638], [-10.845, 3.672, 21.639], [-8.345, 2.229, 21.572], [-8.344, 3.672, 21.556], [-9.597, 4.394, 21.594], [-9.593, 5.838, 21.595], [-5.845, 2.23, 21.638], [-5.844, 3.672, 21.637], [-7.092, 4.393, 21.59], [-7.096, 5.838, 21.594], [-2.082, 2.163, 17.869], [0.0, -0.001, 17.872], [-4.164, -0.001, 17.873], [-6.25, 0.006, 17.991], [-4.165, 2.171, 17.992], [-2.083, 0.005, 17.983], [-2.083, 0.0, 15.764], [-6.249, 0.0, 15.764], [-4.166, 2.165, 15.764], [-6.249, -2.165, 15.778], [-4.166, 0.0, 15.778], [-2.083, 2.165, 15.778], [-2.083, 2.165, 13.584], [-6.249, 2.165, 13.584], [-4.166, 0.0, 13.584], [-6.249, 0.0, 13.591], [-4.166, 2.165, 13.591], [-2.083, 0.0, 13.591], [-2.083, 0.0, 11.398], [-6.249, 0.0, 11.398], [-4.166, 2.165, 11.398], [-6.249, -2.165, 11.391], [-4.166, 0.0, 11.391], [-2.083, 2.165, 11.391], [-2.083, 2.165, 9.225], [-6.249, -2.165, 9.225], [-4.166, 0.0, 9.225], [-6.249, 0.0, 9.206], [-4.166, 2.165, 9.206], [-2.083, 0.0, 9.206], [-2.083, 0.0, 7.108], [-6.249, 0.0, 7.108], [-4.166, 2.165, 7.108], [-6.249, -2.165, 7.0], [-4.166, 0.0, 7.0], [-2.083, 2.165, 7.0]]}, "structure_after_dft": {"cell_A": [[0.0, 4.329, 0.0], [-6.249, -2.165, 0.0], [0.0, 0.0, 28.639]], "symbols": ["B", "N", "B", "N", "B", "N", "B", "N", "B", "N", "Ti", "Ti", "Ti", "C", "C", "C", "Ti", "Ti", "Ti", "C", "C", "C", "Ti", "Ti", "Ti", "C", "C", "C", "Ti", "Ti", "Ti", "C", "C", "C", "Ti", "Ti", "Ti", "C", "C", "C", "Ti", "Ti", "Ti", "C", "C", "C"], "positions_A": [[-10.809, 2.847, 21.357], [-10.805, 4.288, 21.39], [-8.307, 2.84, 21.206], [-8.307, 4.287, 21.173], [-9.562, 5.007, 21.266], [-9.561, 6.452, 21.266], [-5.804, 2.847, 21.353], [-5.809, 4.288, 21.385], [-7.052, 5.007, 21.26], [-7.052, 6.452, 21.256], [-2.083, 2.164, 17.957], [-0.003, -0.0, 17.949], [-4.164, -0.0, 17.948], [-6.248, 0.001, 18.059], [-4.166, 2.166, 18.06], [-2.083, 0.001, 18.049], [-2.083, 0.0, 15.822], [-6.249, 0.0, 15.822], [-4.166, 2.165, 15.822], [-6.249, -2.165, 15.852], [-4.166, 0.0, 15.852], [-2.083, 2.165, 15.852], [-2.083, 2.165, 13.66], [-6.249, 2.165, 13.66], [-4.166, 0.0, 13.66], [-6.249, 0.0, 13.673], [-4.166, 2.165, 13.673], [-2.083, 0.0, 13.673], [-2.083, 0.0, 11.496], [-6.249, 0.0, 11.496], [-4.166, 2.165, 11.496], [-6.249, -2.165, 11.481], [-4.166, 0.0, 11.481], [-2.083, 2.165, 11.481], [-2.083, 2.165, 9.334], [-6.249, -2.165, 9.334], [-4.166, 0.0, 9.334], [-6.249, 0.0, 9.302], [-4.166, 2.165, 9.302], [-2.083, 0.0, 9.302], [-2.083, 0.0, 7.205], [-6.249, 0.0, 7.205], [-4.166, 2.165, 7.205], [-6.249, -2.165, 7.096], [-4.166, 0.0, 7.096], [-2.083, 2.165, 7.096]]}}], "notes_on_the_results": {"notes": ["in the first cell, a second start, pressed to 2.2 Å from the contact, found no lower minimum close to it", "in the second cell, a second start, pressed to 2.2 Å from the contact, found no lower minimum close to it"]}, "run_times": ["starting structure from the learned potential PET-MAD, 2 runs (40 to 46 atoms): 37 to 41 s each on 16 vCPUs (AMD EPYC).", "r²SCAN+rVV10 relaxation in our DFT code, 4 runs (40 to 46 atoms): 150 to 287 s each on 16 vCPUs (AMD EPYC).", "r²SCAN+rVV10 single point in our DFT code, 2 runs (40 to 46 atoms): 75 to 172 s each on 16 vCPUs (AMD EPYC).", "r²SCAN+rVV10 single points on the whole and its two parts in our DFT code, 2 runs (40 to 46 atoms): 54 to 68 s each on 16 vCPUs (AMD EPYC)."]}